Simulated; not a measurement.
{"formula": "ScOCl", "space_group": "Pmmn", "property": "point defect", "of": {"defect": "Cl vacancy"}, "method": {"name": "HSE06 supercell at one k-point, with the atoms held where r²SCAN+rVV10 left them after a search in PBEsol, and corrected for its size", "program": "VASP 6.6.1, with our DFT code for the band gap and the permittivities, and pydefect 0.10.1 for the correction", "known_error": "Seven anion vacancies' levels were 0.5 eV from measured ones on average."}, "notes": ["Charges from +1 to −1 were calculated, in a supercell of 48 atoms whose images lie 10.5 Å apart. There, at one mean-value k-point, away from Γ, VASP relaxed five defect structures with PBEsol, and then, with r²SCAN+rVV10, the best at each charge that the defect held. A relaxation stops, often at its first step in the second functional, once it is predicted to gain under 4 meV more in the first or 8 meV in the second, and that gain is counted. One that runs out of steps may have up to 50 meV left. The size correction (after Kumagai and Oba) uses a static permittivity of 4.5 to 12.5 by axis.", "The remaining notes are on the crystal's structure and ground state.", "The gap in r²SCAN+rVV10 is typically 20 to 30% too narrow, by our tests."], "caution": "Some of these results are doubtful; see the notes after them.", "structure": {"origin_choice": 2, "cell": {"a": 3.46, "b": 3.941, "c": 8.097}, "sites": [["Sc", "2a", 0.25, 0.25, 0.1162], ["O", "2b", 0.25, 0.75, 0.0384], ["Cl", "2b", 0.25, 0.75, 0.6606]], "relaxed_in": "r²SCAN+rVV10", "starting_structure": "a calculated one from the Materials Cloud three-dimensional crystals database, as copied in the data set Massive Atomic Diversity"}, "values": {"host_band_gap_eV": 6.0, "stable_charges": [1, 0], "further_charges_may_be_stable": true, "transition_levels": [{"charges": "+1/0", "above_valence_band_eV": 4.75, "below_conduction_band_eV": 1.25}]}, "ground_state": {"method": "r²SCAN+rVV10", "program": "our DFT code", "energy_above_hull_meV_per_atom": 18, "magnetic_order": "none"}, "notes_on_the_results": {"notes": ["VASP then ran HSE06 on two of the defect's structures and on the perfect cell, with the atoms held. Those are the states that were stable in r²SCAN or might become so, and the hybrid hasn't tested any other charge. The valence-band top is the perfect cell's highest level, moved by r²SCAN's step from its k-point to the true top, and the gap of 6.0 eV is HSE06's by our DFT code.", "As the Fermi level rises through the gap, the defect's charge goes from +1 to 0. (+1/0) lies 4.75 eV above the valence-band top and 1.25 eV below the conduction-band bottom. No negative state was found to be stable in the gap.", "Counting from the valence-band top, the study from r²SCAN+rVV10's energies, in the same gap, has (+1/0) at 4.49 eV.", "At a charge of +1, its 2 nearest Sc (at first 2.50 Å away) move about 0.15 Å outwards. At a charge of 0, with one unpaired electron and 87% of the atoms' spin on two Sc, its 2 nearest Sc (at first 2.50 Å away) move by under 0.05 Å on average.", "The study in r²SCAN has these doubts, which the hybrid hasn't tested. With the Fermi level at the conduction-band bottom, O on Cl's site and a distant vacancy of O together cost 1.1 eV less, so there this vacancy may turn into such a pair.", "HSE06 often makes so wide a gap too narrow, by a few tenths of an eV or, in the widest, by over 2 eV, so levels may lie further from one edge or both than is given, and one just inside the true gap may be missed.", "The remaining notes are on the crystal's structure and ground state.", "The crystal lies 18 meV per atom above another structure of this formula, one built by analogy with a form of YOCl, in space group R-3m."]}, "run_times": {"this_property": ["Our DFT code, r²SCAN single point, 2 runs (6 atoms): 5 s (80 k-points) and 8 s (336 k-points) on 4 vCPUs (AMD EPYC).", "Our DFT code, r²SCAN single point with band energies, 2 runs (6 atoms, 80 k-points): 5 s (bands at 4 k-points) and 9 s (bands at 127 k-points) on 4 vCPUs (AMD EPYC).", "Our DFT code, HSE06 single point with band energies (6 atoms, 64 k-points, bands at 3 k-points): 24 s on 16 vCPUs (Intel Xeon).", "Our DFT code, r²SCAN single point with band energies (6 atoms, 216 k-points, bands at 4 k-points): 6 s on 4 vCPUs (Intel Xeon).", "Our DFT code, r²SCAN DFPT Γ-point phonons, permittivity and Born charges with their ground state (6 atoms, 80 k-points, further k-points of its own for the field's response): 29 s on 4 vCPUs (Intel Xeon).", "pydefect, finite-size charge corrections, 5 runs: 2 to 3 s each on 4 vCPUs, summing to 11 s.", "Its runs, timed or not, include those on the perfect crystal, and the semilocal search for the defect's structures."]}}